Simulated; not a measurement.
{"formula": "SrFe2AsP", "space_group": "I4mm", "property": "magnetic ordering temperature, exchange couplings and magnons", "method": {"name": "r²SCAN linear response, with a classical Monte Carlo", "program": "The DFT code and UppASD 6.0.2"}, "notes": ["The spins are turned slightly, with all the electrons free to relax, and the energy is mapped on E = −Σ J e·e over pairs of unit vectors, so a positive J favours parallel spins.", "The Curie–Weiss temperature is much rougher than an ordering temperature, and can have the wrong sign where couplings compete.", "A coupling's neighbours are the number of such pairs that an atom of its first site has, on average.", "The remaining notes are on the crystal's structure and ground state.", "r²SCAN puts the magnetic metals Cr, Fe and Co too low in energy beside many of their compounds, so one that has been made can seem unstable, most of all where that element is among its competing phases.", "In square sheets of Fe in tetrahedra, r²SCAN gives moments that are too large, and often a gap. Real crystals with such sheets are mostly metals, with smaller moments or, as in FeSe and LiFeAs, no magnetic order.", "r²SCAN can give a metal moments that are too large, or that the real one lacks, and can choose the wrong order."], "caution": "Some of these results are doubtful; see the notes after them.", "structure": {"cell": {"a": 3.911, "c": 12.34}, "sites": [["Sr", "2a", 0, 0, 0], ["Fe", "4b", 0, 0.5, 0.2411], ["As", "2a", 0, 0, 0.3568], ["P", "2a", 0, 0, 0.6414]], "relaxed_in": "r²SCAN", "starting_structure": "a calculated one from the Materials Project"}, "values": {"neel_temperature_K": 290, "mean_field_temperature_K": 566, "curie_weiss_temperature_K": -1150, "model_keeps_the_order": true, "magnon_bandwidth_meV": 362, "fastest_magnon_speed_km_per_s": 110, "slowest_magnon_speed_km_per_s": 34, "mean_spins_with_what_they_induce_μB": {"Fe": 2.84}, "chief_couplings": [{"pair": "Fe–Fe", "distance_Å": 2.77, "neighbours": 2, "spins": "opposed", "J_meV": -98.5}, {"pair": "Fe–Fe", "distance_Å": 2.77, "neighbours": 2, "spins": "parallel", "J_meV": 30.0}, {"pair": "Fe–Fe", "distance_Å": 3.91, "neighbours": 2, "spins": "opposed", "J_meV": -47.8}, {"pair": "Fe–Fe", "distance_Å": 3.91, "neighbours": 2, "spins": "opposed", "J_meV": -27.6}, {"pair": "Fe–Fe", "distance_Å": 5.53, "neighbours": 2, "spins": "parallel", "J_meV": -4.7}, {"pair": "Fe–Fe", "distance_Å": 5.53, "neighbours": 2, "spins": "parallel", "J_meV": -1.0}, {"pair": "Fe–Fe", "distance_Å": 6.18, "neighbours": 2, "spins": "opposed", "J_meV": -3.9}, {"pair": "Fe–Fe", "distance_Å": 6.18, "neighbours": 4, "spins": "opposed", "J_meV": -2.8}, {"pair": "Fe–Fe", "distance_Å": 6.18, "neighbours": 4, "spins": "parallel", "J_meV": 1.8}, {"pair": "Fe–Fe", "distance_Å": 7.3, "neighbours": 4, "spins": "parallel", "J_meV": -1.7}, {"pair": "Fe–Fe", "distance_Å": 7.3, "neighbours": 4, "spins": "parallel", "J_meV": 0.7}]}, "ground_state": {"method": "r²SCAN", "program": "dft", "energy_above_hull_meV_per_atom": 5, "magnetic_order": "antiferromagnetic"}, "notes_on_the_results": {"notes": ["In this calculation it is a metal.", "All of one atom's couplings add up to: Fe +430 meV. In such a sum each counts as positive where it favours this order. The model fades them out between 12 and 24 Å, and each sum is of the faded ones, though the chief couplings are given whole. Pairs that the crystal's symmetry relates have different couplings in this order, which no Heisenberg model on a rigid lattice would give. One cause may be that the order strains the cell, so that the pairs' lengths differ from those listed by up to 0.10 Å. The couplings are therefore averaged for all but the magnons, and then add up to: Fe +146 meV. In the model, parallel spins lie 221 meV per spin above this order, with the structure held.", "In the model this order is stable against every small turn, so no spiral, canting or other order lies lower.", "Couplings that oppose this order cancel 41% of those that favour it. The Monte Carlo's figure is sensitive to errors in that share.", "The magnons are from linear spin-wave theory without anisotropy. The higher magnons would be broadened by the electrons' spin flips.", "The response is on a k-mesh of 648 points, with a smearing of 0.1 eV.", "A metal's distant couplings converge slowly. In our test on 142 metals of up to 16 atoms, by the force theorem, a k-mesh 1.5 times as fine, with the couplings faded out by 36 Å, changed the mean-field temperature by a median 1%. It changed those stiffnesses and magnon speeds that we would give as values by a median 3%, and one in ten by over 14%, and it reversed the order's stability against small turns in 9 of the metals.", "The remaining notes are on the crystal's structure and ground state.", "In its magnetic order, a distortion strains the crystal by up to 1.9%, which is averaged out in the structure that is given."]}, "run_times": {"this_property": ["r²SCAN single point (10 atoms, 96 k-points, spin-polarised, light settings): 15 s on 4 vCPUs (AMD EPYC).", "r²SCAN single point with exchange couplings (10 atoms, 648 k-points, spin-polarised): 9.6 min on 16 vCPUs (Intel Xeon).", "UppASD, classical Heisenberg Monte Carlo temperature scan with the model's ground state and spin waves (4 spins and 2,460 couplings per cell, supercells of some thousands of spins): 3.7 min on 4 vCPUs (AMD EPYC).", "Together these used 2.8 vCPU-hours."]}}